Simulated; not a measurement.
{"formula": "Sc5ZnSn3", "space_group": "P6_3/mcm", "property": "optical response and colour of a metal", "method": {"name": "r²SCAN", "program": "dft", "known_error": "In our tests on 21 metals, its reflectance near 633 nm missed the measured one by 4 percentage points in the median, but by 19 to 28 in copper, TiN and AuAl₂, and in an earlier test by 38 in VN."}, "notes": ["The spectrum is that of independent particles, without local fields or spin–orbit coupling. The free electrons' damping isn't calculated, but taken as 0.1 eV. The transitions between bands are smeared by 0.1 eV, and their lifetimes, which would smooth peaks and dips, are left out.", "A reflectance is a flat surface's at normal incidence, and the colour is that of its mirror reflection in daylight. They and ε are means over polarisations. The film is free-standing and has that mean ε, and the sunlight is AM1.5G. The sphere is far smaller than the wavelength, and a value for a range is a mean over photon energy.", "The lowest plasmon is taken as the first energy at which ε₁ rises through zero with an ε₂ under 2, or under 5 if that zero is sharp. The strongest peak of energy loss can lie far higher. Over 8 eV ε₁ often grazes zero, so the plasmon can be many eV wide, and another zero could have counted. Its energy hasn't been tested against measurement."], "values": {"unscreened_plasma_energy_of_free_electrons_eV": 2.6, "least_unscreened_plasma_energy_over_polarisations_eV": 2.0, "polarisation_of_plasmon_and_onset": "along c", "lowest_plasmon_eV": 14.45, "interband_onset_eV": null, "reflectance_percent": {"450 nm": 42, "550 nm": 49, "633 nm": 51, "650 nm": 51}, "permittivity_at_633_nm": {"ε1": 1.7, "ε2": 18}, "interband_ε2": {"0.5 eV": 48, "0.75 eV": 30, "1 eV": 21, "1.25 eV": 22, "1.5 eV": 24, "2 eV": 18, "3 eV": 10, "5 eV": 11}, "colour_CIELAB": {"L*": 76, "a*": -1, "b*": 7, "C*": 7}, "sunlight_absorbed_by_an_opaque_piece_percent": 49, "daylight_through_a_10_nm_film_percent": 28, "width_of_hyperbolic_range_eV": 0.0, "absorption_of_a_small_sphere_in_water_um2_per_um3": {"400 to 700 nm": 18, "700 to 1350 nm": 5.7}, "mean_interband_ε2_from_800_to_2500_nm": 27}, "structure": {"cell": {"a": 8.604, "c": 6.141}, "sites": [["Sc", "4d", "1/3", "2/3", 0], ["Sc", "6g", 0.2675, 0, 0.25], ["Zn", "2b", 0, 0, 0], ["Sn", "6g", 0.6174, 0, 0.25]], "relaxed_in": "r²SCAN", "starting_structure": "a guess, made by putting other elements into another crystal's structure, and relaxing or resizing it with learned potentials"}, "ground_state": {"method": "r²SCAN", "program": "dft", "energy_above_hull_meV_per_atom": 1, "magnetic_order": "none"}, "notes_on_the_results": {"notes": ["The free electrons' plasma energy is 2.60 eV (2.0 across c and 3.5 along c). The plasmon is given for light polarised along c, where the crystal conducts best. That polarisation's ε₁ first rises through zero at 0.80 eV, but with an ε₂ of 19 that is too damped to count as a plasmon. The lowest zero that is sharp, or has little loss, is the plasmon at 14.45 eV.", "Up to 8 eV, the mean ε₂ of the transitions between bands has a local peak of 12 at 4.4 eV. For light polarised along c, the ε₂ of the transitions between bands is already over 1 at 0.3 eV, the lowest energy that is looked at, so no onset is given. A clear window, in which it stays under 1 just above the plasmon, is looked for only where the plasmon lies under 5 eV.", "At 633 nm, by axis, ε is 3.6 + 19i across c and −2.0 + 17i along c. Depending on the polarisation, it reflects 50% across c and 53% along c, a contrast of 4 points by the unrounded values.", "The absorption of a small sphere of it in water has no strong, clear peak between 0.5 and 5 eV, but rises to 47 μm² per μm³ by 5 eV. The sphere's plasmon needs ε₁ near −3.5 and a small ε₂.", "From 2.14 eV to 2.72 eV, ε₁ is negative for one polarisation and positive for another, and that is the widest of several such stretches. But to count as hyperbolic it has to be larger in size than ε₂ in both, and no such range is 0.05 eV wide. Within that stretch it comes nearest at 2.40 eV, where ε is −1.1 + 14i across c and 1.2 + 15i along c."]}, "run_times": {"this_property": ["r²SCAN single point with independent-particle optics (18 atoms, 175 k-points, 272 bands, k·p interpolation between the k-points): 2.6 min on 4 vCPUs (AMD EPYC)."]}}